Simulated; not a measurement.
{"formula": "In6Se7", "space_group": "P2_1/m", "property": "lattice thermal conductivity", "of": {"temperature_K": 600}, "method": {"name": "the phonons' Boltzmann equation with three-phonon, four-phonon and isotope scattering but none by electrons, and wave-like tunnelling between branches, on forces from r²SCAN+rVV10", "program": "The DFT code, phono3py 4.13 and FourPhonon 1.3, with our own scripts for the force constants", "known_error": "In our tests near 300 K, some in PBEsol, crystals that were too anharmonic for this method or had imaginary modes came out at 0.3 to 4 times the measured value."}, "notes": ["An element's sites are numbered in the order in which the structure lists them.", "The supercells' electrons are smeared by 0.2 eV, which weakens any anomaly that comes from the Fermi surface.", "Wavevectors q are in the reciprocal axes of the conventional cell."], "caution": "Some of these results are doubtful; see the notes after them.", "structure": {"cell": {"a": 9.465, "b": 4.065, "c": 17.705, "beta": 100.79}, "sites": [["In", "2e", 0.0172, 0.25, 0.1048], ["In", "2e", 0.0679, 0.25, 0.6253], ["In", "2e", 0.328, 0.25, 0.967], ["In", "2e", 0.4709, 0.25, 0.7725], ["In", "2e", 0.6471, 0.25, 0.4529], ["In", "2e", 0.8187, 0.25, 0.6873], ["Se", "2e", 0.1218, 0.25, 0.8412], ["Se", "2e", 0.1637, 0.25, 0.4938], ["Se", "2e", 0.2429, 0.25, 0.2262], ["Se", "2e", 0.5307, 0.25, 0.0933], ["Se", "2e", 0.5559, 0.25, 0.5926], ["Se", "2e", 0.7539, 0.25, 0.3192], ["Se", "2e", 0.8303, 0.25, 0.9674]], "relaxed_in": "r²SCAN+rVV10", "starting_structure": "a calculated one from the Materials Project"}, "values": {"conductivity_W_per_m_K": null}, "ground_state": {"method": "r²SCAN+rVV10", "program": "dft", "energy_above_hull_meV_per_atom": 16, "magnetic_order": "none"}, "notes_on_the_results": {"notes": ["The conductivity isn't settled, since at 600 K the calculated widths of its phonons are on average 13.4% of their frequencies, and we trust this perturbation theory only up to 8%. The fitted force constants give no imaginary phonon.", "The solution itself came to 0.40 W/(m K), as a mean over directions. That and the figures below may be far off, and count as no values. In our tests, crystals that were too anharmonic mostly came out at 0.4 to 0.9 times their measured conductivities, but CuI at 4 times. The force constants were fitted to the forces in 70 randomly displaced supercells, without the long-range forces of Born charges, which need a gap.", "By direction, the solution came to 0.38 W/(m K) along a, 0.51 along b and 0.32 along c.", "In r²SCAN+rVV10 the crystal has no gap, or one of under 0.1 eV. Heat that electrons carry, which is most of a good metal's, is left out, and so is their scattering of phonons. In our test, InAs, InSb and black phosphorus, whose calculated gaps are under 0.1 eV, came within 13% of their measured conductivities. Cu, TiC and θ-TaN came within 15% of the lattice's part in published calculations that have that scattering, but W was 4 times as high. Al was about 2 to 3.5 times as high as published even without it. TiN, HfN, TaC and NbC, which were checked for their high values, were 4 to 9 times as high as published lattice parts.", "The heat capacity is 1.60 MJ/(m³ K). In displacements as large as classical thermal motion's, the cubic forces are 29% of the harmonic ones. The strongest bonds set that figure, which says little of a loosely held atom. Over all the modes, most of which carry little heat, the phonons' widths are on average 13.4% of their frequencies. Four-phonon collisions make 25% of the scattering of those that carry the heat.", "Half of the heat is carried by phonons below 31 cm⁻¹, and nine tenths below 112, in a spectrum that reaches 224. Half is carried by free paths of over 1.8 nm, in modes that hold 1.5% of the heat capacity. Half is carried by phonons that are faster than 1.2 km/s, and half by those that live longer than 1.5 ps. These medians follow whichever modes still carry the heat, so more scattering can raise them.", "By frequency, in steps of 20 cm⁻¹ from zero, the shares of the heat are 34, 28, 13, 9, 4, 3, 3 and 3%, with 4% above 160. By branch, counted from the lowest at each wavevector, the first 6 carry 17, 24, 6, 7, 3 and 3%, and the other 72 together 40%.", "These are the 8 modes with the largest shares of the heat on this mesh of 195 wavevectors, each with its number of equivalent wavevectors, its frequency, speed and lifetime, and their joint share: branch 2 at q = (1/5, 1/13, 0), ×4, 18 cm⁻¹, 1.8 km/s, 8.6 ps, 3.9%; branch 1 at q = (0, 0, 1/3), ×2, 11 cm⁻¹, 1.6 km/s, 17 ps, 3.8%; branch 2 at q = (0, 0, 1/3), ×2, 13 cm⁻¹, 2.0 km/s, 10 ps, 3.4%; branch 2 at q = (0, 1/13, 1/3), ×4, 16 cm⁻¹, 1.7 km/s, 7.3 ps, 3.2%; branch 2 at q = (0, 1/13, 0), ×2, 13 cm⁻¹, 2.0 km/s, 8.2 ps, 2.7%; branch 2 at q = (1/5, 1/13, −1/3), ×4, 19 cm⁻¹, 1.6 km/s, 6.1 ps, 2.2%; branch 1 at q = (0, 1/13, 1/3), ×4, 15 cm⁻¹, 1.5 km/s, 5.8 ps, 1.9%; branch 2 at q = (1/5, 0, 0), ×2, 14 cm⁻¹, 1.8 km/s, 5.8 ps, 1.8%. The modes nearest Γ also stand for the longer waves that the mesh misses, so their shares, and those of the lowest frequencies, depend on the mesh. The four-phonon rates are sampled at random, so the lifetime and share of a mode that is scattered mostly that way can be far off.", "It would be 15% higher without four-phonon scattering, the same with one isotope of each element, and 1% lower by relaxation times, which treat every collision as resisting the flow. Tunnelling between modes gives 65% of it, or 0.26 W/(m K), which is left out of the shares of the heat above. Our own correction for the longest sound waves, which phono3py's mesh samples poorly, gives 5% of the conductivity. In grains of 100 nm, whose walls scatter every phonon, it is 0.40 W/(m K), or 100% as much. That includes 0.26 W/(m K) of tunnelling, which was calculated again with the walls' scattering added to the modes' widths. Of the heat in those grains, tunnelling aside, half is carried below 33 cm⁻¹ and nine tenths below 120, and the lowest three branches carry 44%. With tunnelling, the conductivity within such a grain is 0.38 W/(m K) along a, 0.50 along b and 0.31 along c. Tunnelling isn't calculated again for the mean values without four-phonon scattering and with one isotope of each element, but is held at 0.26 W/(m K).", "By the fitted force constants, the lowest optical mode at Γ is 22 cm⁻¹, with 77% of its kinetic energy on In (41% on In4 and 27% on In2) and 23% on Se (13% on Se6); and the lowest mode of the waves that double the cell, at q = (1/2, 0, 0), is 15 cm⁻¹, with 68% of its kinetic energy on In (31% on In2 and 21% on In4) and 32% on Se (11% on Se6 and 10% on Se2). Under 40 cm⁻¹ the fit can be off by tens of cm⁻¹, and can hide a weak instability. A mode can be low because its atoms are heavy, so these shares needn't show which atom is held most loosely.", "At 600 K its phonons are strongly damped. Heat then also shifts their frequencies, which is left out, and can change the value by a third or more.", "A separate calculation of its harmonic spectrum, by frozen waves, found no imaginary mode at its own wavevectors.", "The remaining notes are on the crystal's structure and ground state.", "The ground state's bands, in r²SCAN+rVV10, touch or overlap only slightly, and that functional can close a real gap."]}, "run_times": {"this_property": ["Drawing of randomly displaced supercells: 3 s on 4 vCPUs (AMD EPYC).", "r²SCAN+rVV10 single point, 74 runs: from 48 s (104 atoms, 12 k-points) to 3.2 min (130 atoms, 16 k-points) on 16 vCPUs, summing to 2.3 h.", "phono3py and FourPhonon, phonon Boltzmann transport with three-phonon scattering and randomly sampled four-phonon processes, after a fit of force constants to given forces (26 atoms, 195 three-phonon q-points): 7.2 min on 16 vCPUs (AMD EPYC).", "Together these used 38 vCPU-hours."]}}